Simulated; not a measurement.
{"formula": "YbMgNiH4", "space_group": "P2_13", "property": "electronic permittivity and Born charges", "method": {"name": "HSE06 perturbation theory, with the ions held, on the structure from r²SCAN", "program": "dft", "known_error": "In our tests of HSE06 on 19 crystals without moments, the electronic permittivity was typically 2% from the measured one, and at worst 35% too low."}, "notes": ["The indices and the reflectance, at normal incidence, hold well below the gap and above the vibrations, and the polarisability is by Clausius and Mossotti's relation.", "Tensors have x along a and y in the plane of a and b, and a Born tensor is that of the atom at its site's listed position, with a row for each direction of the field. An element's sites are numbered in the structure's order.", "The structure's stability wasn't tested in HSE06.", "The values leave out spin–orbit coupling.", "The remaining notes are on the crystal's structure and ground state.", "r²SCAN binds trivalent Yb too weakly, by about 0.6 eV for each Yb atom beyond its usual error, and divalent YbCl₂ by 0.4, in our tests against measurement.", "r²SCAN puts ytterbium's filled 4f states too high, so the real gap may be much wider than r²SCAN's.", "With spin–orbit coupling a gap in r²SCAN is usually too narrow, so it needn't be nearer the real one than the gap without."], "caution": "Some of these results are doubtful; see the notes after them.", "structure": {"cell": {"a": 6.608}, "sites": [["Yb", "4a", 0.3501, 0.3501, 0.3501], ["Mg", "4a", 0.6585, 0.6585, 0.6585], ["Ni", "4a", 0.0444, 0.0444, 0.0444], ["H", "4a", 0.9069, 0.9069, 0.9069], ["H", "12b", 0.0604, 0.5584, 0.2408]], "relaxed_in": "r²SCAN", "starting_structure": "a calculated one from the Materials Project"}, "values": {"electronic_permittivity": 7.13, "refractive_index": 2.67, "principal_refractive_indices": [2.671, 2.671, 2.671], "birefringence": 0.0, "reflectance_below_the_gap": 0.207, "electronic_polarisability_Å3_per_formula_unit": 11.6, "electronic_permittivity_tensor": [[7.13, 0, 0], [0, 7.13, 0], [0, 0, 7.13]], "born_charges_e": [{"site": "Yb", "mean": 2.32, "tensor": [[2.32, 0.01, -0.06], [-0.06, 2.32, 0.01], [0.01, -0.06, 2.32]]}, {"site": "Mg", "mean": 1.91, "tensor": [[1.91, -0.23, -0.09], [-0.09, 1.91, -0.23], [-0.23, -0.09, 1.91]]}, {"site": "Ni", "mean": -1.74, "tensor": [[-1.74, -0.02, -0.02], [-0.02, -1.74, -0.02], [-0.02, -0.02, -1.74]]}, {"site": "H1", "mean": -0.72, "tensor": [[-0.72, -0.19, -0.16], [-0.16, -0.72, -0.19], [-0.19, -0.16, -0.72]]}, {"site": "H2", "mean": -0.59, "tensor": [[-0.49, -0.05, 0.16], [0, -0.53, -0.01], [0.22, -0.02, -0.75]]}]}, "ground_state": {"method": "r²SCAN", "program": "dft", "energy_above_hull_meV_per_atom": 24, "magnetic_order": "none"}, "notes_on_the_results": {"notes": ["Where the gap without exact exchange is narrow or closed, as it is here, HSE06's electronic permittivity can be far off."]}, "run_times": {"this_property": ["HSE06 single point (28 atoms, 32 k-points): 92 s on 16 vCPUs (Intel Xeon).", "HSE06 DFPT permittivity and Born charges with their ground state (28 atoms, 32 k-points): 3.9 min on 32 vCPUs (Intel Xeon).", "Together these used 2.5 vCPU-hours."]}}